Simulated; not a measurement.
{"formula": "TiCoSi", "space_group": "Pnma", "property": "dilute substitutional solute", "of": {"solute": "Ga"}, "method": {"name": "r²SCAN supercell, relaxed in a fixed cell and corrected for its strain", "program": "dft", "known_error": "In pure non-magnetic metals, plain r²SCAN missed 22 measured heats of solution by 0.13 eV on average and up to 0.5, 32 changes of volume by 0.6 Å³ and up to 3.8, with transition metals' the worst, and 18 bindings with a vacancy by 0.07 eV and up to 0.2, and all three heats at saturation were 0.3 to 0.7 eV too high; no compound was checked; no magnet was checked in this functional."}, "notes": ["One atom of Ga took the place of one of Si or Co or Ti in a ferromagnetic supercell of 72 atoms that repeats every 9.9 Å, and the atoms were relaxed in the fixed cell. Each of three unlike sites was calculated.", "The remaining notes are on the crystal's structure and ground state.", "r²SCAN can give a metal moments that are too large, or that the real one lacks, and can choose the wrong order."], "caution": "The crystal's structure or ground state is in some doubt; see the notes after the results.", "structure": {"cell": {"a": 6.064, "b": 3.732, "c": 6.822}, "sites": [["Ti", "4c", 0.0109, 0.25, 0.1922], ["Co", "4c", 0.1498, 0.25, 0.5626], ["Si", "4c", 0.276, 0.25, 0.8856]], "relaxed_in": "r²SCAN", "starting_structure": "a calculated one from the Materials Project"}, "values": {"replaces": "Si", "heat_of_solution_from_its_element_eV": -0.08, "chemical_potential_of_the_replaced_atom_for_that_heat_from_its_element_eV": -1.37, "heat_of_solution_at_saturation_eV": 0.55, "change_of_volume_Å3_per_solute_atom": 2.8}, "ground_state": {"method": "r²SCAN", "program": "dft", "energy_above_hull_meV_per_atom": 0, "magnetic_order": "ferromagnetic"}, "notes_on_the_results": {"notes": ["Its heat of solution on Si is −0.08 eV, counted from α-Ga (space group Cmce), so dissolving it gives off heat. That is for the growth of the host that favours the solute most, with a chemical potential, counted from the element at 0 K, of −1.37 eV for Si, in equilibrium with solid Co₂TiSi from the Materials Project and solid Ti₅Si₃ from the Materials Project. The heat would be 0.41 eV on Co and 1.08 eV on Ti, in the growth that favours each. So those differences needn't be site preferences. The Ga prefers the site of Si to that of Co by 0.74 eV where the host is grown poorest in Si, the site of Co to that of Si by 0.29 eV where it is poorest in Co, and the site of Co to that of Si by 0.13 eV where it is poorest in Ti. At saturation the heat on Si is 0.55 eV, with chemical potentials, counted from the elements at 0 K, of −0.43 eV for Ga and −1.17 eV for Si, in equilibrium with solid TiGa from the Materials Project and solid Co₂TiGa from the Materials Project. The higher the heat at saturation, the less dissolves.", "With the Ga on Si, relaxing moves the nearest atoms: 4 Co by 0.06 Å outwards; 5 Ti by 0.03 Å outwards on average. The Ga ends 0.04 Å off the site, and as nearest neighbours has 4 Co at 2.33 to 2.40 Å and 5 Ti at 2.63 to 2.67 Å. By the cell's stress and the host's bulk modulus, each atom of Ga would swell the crystal by 2.8 Å³, or 22% of a mean atom's volume. The Ga has next to no moment. It changes the crystal's net moment by −0.92 μB.", "On Co the Ga would change the volume by +4.2 Å³, and has 4 Si at 2.39 to 2.48 Å, 2 Co at 2.74 Å and 4 Ti at 2.77 Å. On Ti it would change the volume by −1.0 Å³, and has 5 Si at 2.62 to 2.67 Å, 6 Co at 2.66 to 2.91 Å and 2 Ti at 3.11 to 3.13 Å.", "No site between the atoms was calculated. Each cell was relaxed again after the Ga had been pushed 0.3 Å off its place, so that no symmetry could hold it. That gained no more than 0.02 eV. A lower form may still have been missed. Zero-point motion and the entropy of vibrations are left out.", "The remaining notes are on the crystal's structure and ground state.", "Learned potentials relaxed some other structures of this formula and put them higher, and DFT didn't calculate them, so one may still be lower."]}, "run_times": {"this_property": ["Choice of a supercell: 3 s on 16 vCPUs (AMD EPYC).", "r²SCAN single point (12 atoms, 960 k-points, spin-polarised): 2.3 min on 4 vCPUs (AMD EPYC).", "r²SCAN single point, 5 runs (spin-polarised): from 45 s (12 atoms, 960 k-points) to 14 min (72 atoms, 160 k-points) on 16 vCPUs (AMD EPYC), summing to 39 min.", "r²SCAN relaxation in a fixed cell, 9 runs (72 atoms, 18 k-points, spin-polarised): from 2.4 min (4 steps) to 7.0 min (5 steps) on 16 vCPUs (AMD EPYC), summing to 31 min.", "Together these used 19 vCPU-hours.", "Its runs, timed or not, include those on the perfect crystal, but not any shared ones behind its elements' energies and its competing phases."]}}